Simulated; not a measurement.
{"material": "amorphous SiO₂/largely crystalline HfO₂ with an oxide layer of 75% Mg and 25% W", "family": "dipole layers between amorphous silica and largely crystalline hafnia", "design": {"dopant": "Mg", "codopant": "W", "share": 25}, "added_cations_1e14_per_cm2": {"Mg": 5.44, "W": 1.81}, "method": "Learned potentials made this structure. NEP89 quenched the two films, and PET-MAD relaxed them, and then, with every mass set to 25 u, melted the middle of the stack at 5000 K, held it at 3200 K for 4.5 ps, cooled it to 1400 K in 9 ps and then to 100 K, and relaxed it. r²SCAN at 500 eV (PAW, Γ point, dipole correction) then relaxed it for up to 12 steps, towards 0.12 eV/Å. Atoms tagged 0 stayed where the potentials put them, and those tagged 2 moved as one body. The undoped stacks' and crystalline oxides' values were calculated beforehand in the DFT code, with the same PAW files. A threshold shift is the vacuum step of a blank, which is the same stack with a layer of HfO₂, less this stack's.", "check_against_measurements": "This method missed its check: for six elements, differences between mean shifts were 0.32 V off, where 0.25 was allowed and predicting no change gives 0.44. That supports a large change's direction, and not its size. The other quantities are unchecked. No measured shift was compared for W.", "limits": "There is no silicon channel, gate metal or fixed charge, and the layer was put at the interface by hand. The potentials have no explicit long-range electrostatics. PET-MAD's energies favour large dipoles more than r²SCAN's do, so it probably exaggerates differences between layers. The slab's free faces can set its gap. The melt's height is fixed by an assumed volume for each oxide, which the added thickness mostly repeats.", "note": "This is one small glass. Its step scatters from glass to glass by 0.6 to 1.2 V, depending on the layer, so only the mean of many is a prediction. A state's shares are as the DFT code divides it among the atoms, and another division would give other shares.", "zero_of_the_shifts": "The blank only adds HfO₂ to HfO₂, which should shift nothing, yet its vacuum step lies 0.26 ± 0.05 V from that of the stack with no layer, for an unknown cause. So the zero of these shifts is unsure by about that much, and those from the blank were mostly more negative than the measured ones. This layer's mean shift is negative from the blank and positive from the stack with no layer, so the calculation doesn't show which way it moves a threshold.", "threshold_shift_of_all_cells_V": {"mean": -0.252, "standard_error": 0.067, "cells": 127, "mean_from_the_stack_with_no_layer": 0.016}, "r2SCAN": {"vacuum_step_hafnia_less_silica_eV": -0.495, "slab_gap_eV": 3.347, "highest_filled_state_shares": {"O": 0.96, "Si": 0.0, "Hf": 0.04, "Mg": 0.0, "W": 0.0}, "lowest_empty_state_shares": {"O": 0.4, "Si": 0.0, "Hf": 0.04, "Mg": 0.02, "W": 0.55}, "threshold_shift_V": -1.097, "largest_force_left_eV_per_angstrom": 0.097, "dopants": {"Mg": {"effective_coordination_number": 3.76, "oxygen_bond_angstrom": 2.009, "share_of_its_oxygens_on_Si": 0.47, "share_of_its_oxygens_on_Hf": 0.4}, "W": {"effective_coordination_number": 4.01, "oxygen_bond_angstrom": 1.791, "share_of_its_oxygens_on_Si": 0.12, "share_of_its_oxygens_on_Hf": 0.5}}, "Si_O_Si_bridges": 44, "oxygens_on_one_Si": 8, "O_O_bonds": 0}, "structure_from_the_learned_potentials": {"cell_angstrom": [10.5, 10.5, 29.0], "elements": "O O O Si O Si O Si O O O Si Si O Si O Si O O Si O O O Si Si O O O Si Si O Si O Si O Si O Si O Si O O Si O Si O O O O Si O O O O O O O O O O Si O Si O Si O O O O O Si O O O O O Hf O Hf Hf Hf Hf O O O O Hf O O Hf O O Hf O O Hf O O Hf O O O Hf O O O O Hf O Hf Hf O O O Hf O Hf O Hf O Hf O O Hf O O O O O O O O O O Hf Hf O Hf O Hf O O Hf O Mg O O Mg Mg O Mg W O W O O O O Mg O O O O Mg", "tags": "00010110010111000001011011011100011010101001101101001010110000110101000111112111221121212222221222112111212122122211121211122221211211212212211211111111111111111111", "positions_angstrom": [[5.747, 2.725, 7.8], [1.735, 3.892, 5.832], [0.318, 4.396, 7.978], [6.51, 2.737, 9.236], [6.294, 5.914, 7.661], [5.002, 3.353, 11.931], [1.395, 3.848, 10.32], [0.259, 4.372, 6.351], [9.318, 0.576, 5.57], [5.902, 0.456, 19.206], [5.131, 6.697, 5.565], [9.531, 8.983, 11.004], [0.576, 4.986, 9.49], [5.19, 4.987, 12.174], [8.843, 1.992, 6.23], [10.344, 5.91, 5.948], [7.461, 5.685, 8.763], [9.013, 8.357, 6.21], [1.593, 8.544, 7.934], [6.794, 10.226, 10.392], [6.5, 4.325, 5.61], [5.777, 9.144, 9.67], [1.084, 1.739, 11.97], [5.953, 2.95, 6.211], [1.632, 7.961, 9.43], [9.149, 7.614, 11.902], [3.918, 0.04, 8.797], [9.791, 5.369, 10.478], [8.612, 6.174, 11.246], [4.289, 8.983, 9.103], [9.634, 3.344, 5.74], [9.035, 6.769, 6.412], [1.346, 0.962, 8.603], [1.823, 3.162, 11.725], [5.836, 2.655, 13.119], [6.416, 5.857, 6.031], [8.238, 9.433, 10.192], [2.049, 9.017, 6.452], [6.965, 1.193, 9.604], [10.226, 0.905, 8.633], [7.422, 6.476, 10.177], [4.352, 7.884, 7.903], [3.193, 3.701, 6.56], [1.455, 6.351, 9.41], [6.335, 5.581, 13.134], [0.735, 9.336, 5.594], [3.078, 8.396, 10.07], [2.975, 0.618, 15.624], [9.304, 1.963, 7.799], [6.582, 7.69, 14.976], [8.743, 6.346, 7.985], [9.842, 10.011, 7.907], [7.87, 5.356, 12.451], [4.4, 3.028, 5.647], [6.343, 10.278, 11.91], [3.531, 5.275, 7.041], [5.491, 3.112, 10.42], [3.413, 2.972, 11.927], [7.236, 1.981, 5.895], [2.794, 10.474, 6.559], [9.833, 9.723, 6.306], [7.792, 6.409, 5.457], [10.034, 1.216, 11.783], [9.002, 2.122, 12.511], [3.943, 6.858, 6.667], [9.83, 1.082, 10.173], [7.516, 4.09, 9.08], [1.72, 2.801, 15.534], [2.828, 7.73, 5.854], [3.059, 2.506, 7.682], [2.815, 0.906, 7.912], [4.228, 3.626, 17.735], [8.691, 10.165, 15.091], [6.066, 9.214, 14.934], [1.234, 5.62, 15.493], [10.41, 8.094, 17.239], [0.529, 5.575, 23.113], [6.616, 4.729, 14.489], [9.308, 3.108, 17.176], [9.848, 9.962, 16.654], [2.28, 8.239, 22.008], [7.528, 5.576, 23.113], [4.132, 8.922, 17.887], [0.84, 6.336, 18.714], [7.53, 6.828, 21.529], [5.685, 8.53, 19.888], [9.278, 8.239, 22.011], [1.467, 10.03, 17.297], [7.527, 4.104, 21.725], [5.776, 2.988, 22.015], [0.528, 9.354, 21.725], [9.277, 4.428, 23.54], [7.53, 0.323, 23.119], [7.526, 1.577, 21.537], [9.169, 5.658, 20.014], [0.529, 0.322, 23.119], [5.783, 9.676, 23.54], [2.279, 4.426, 23.543], [1.905, 1.547, 17.213], [3.434, 1.17, 18.513], [7.531, 9.357, 21.722], [5.997, 5.695, 19.13], [7.596, 4.41, 19.486], [8.151, 10.429, 17.693], [5.774, 1.62, 23.491], [3.557, 6.401, 18.406], [2.277, 6.868, 23.481], [0.467, 4.538, 19.583], [5.778, 6.871, 23.483], [4.027, 5.575, 23.111], [5.516, 2.119, 18.09], [4.025, 4.102, 21.723], [9.276, 9.674, 23.543], [9.28, 1.618, 23.491], [2.023, 7.891, 18.036], [9.204, 8.601, 19.875], [5.412, 7.322, 18.07], [2.276, 1.616, 23.494], [9.309, 7.036, 18.558], [5.776, 4.43, 23.537], [4.049, 9.998, 19.547], [5.729, 3.307, 19.907], [10.334, 1.391, 16.854], [2.276, 2.985, 22.018], [0.528, 6.827, 21.528], [4.029, 6.828, 21.528], [2.281, 9.673, 23.538], [9.323, 3.212, 19.791], [9.281, 6.869, 23.485], [8.881, 3.635, 15.356], [3.771, 4.478, 14.725], [0.528, 1.575, 21.536], [2.386, 8.762, 19.812], [2.335, 3.885, 19.978], [9.276, 2.988, 22.017], [4.104, 4.684, 19.391], [4.026, 1.576, 21.536], [5.781, 8.239, 22.009], [0.713, 3.438, 17.907], [4.031, 0.323, 23.118], [4.033, 9.355, 21.725], [2.702, 7.97, 16.009], [7.471, 9.54, 19.374], [0.528, 4.102, 21.726], [8.048, 5.464, 15.714], [9.875, 10.059, 12.208], [1.366, 4.202, 12.934], [5.252, 9.328, 13.115], [5.294, 3.218, 14.98], [7.421, 2.972, 17.989], [6.991, 0.152, 15.892], [2.398, 9.471, 15.104], [5.856, 1.729, 16.152], [2.013, 4.32, 14.683], [0.381, 8.62, 10.223], [7.44, 7.921, 18.13], [5.99, 7.15, 13.471], [8.175, 7.349, 14.893], [7.945, 3.204, 13.611], [5.954, 6.824, 16.184], [0.639, 9.376, 14.709], [8.647, 5.223, 17.599], [3.336, 9.25, 13.618], [9.31, 8.809, 13.877]]}, "structure_after_r2SCAN": {"cell_angstrom": [10.5, 10.5, 29.0], "elements": "O O O Si O Si O Si O O O Si Si O Si O Si O O Si O O O Si Si O O O Si Si O Si O Si O Si O Si O Si O O Si O Si O O O O Si O O O O O O O O O O Si O Si O Si O O O O O Si O O O O O Hf O Hf Hf Hf Hf O O O O Hf O O Hf O O Hf O O Hf O O Hf O O O Hf O O O O Hf O Hf Hf O O O Hf O Hf O Hf O Hf O O Hf O O O O O O O O O O Hf Hf O Hf O Hf O O Hf O Mg O O Mg Mg O Mg W O W O O O O Mg O O O O Mg", "tags": "00010110010111000001011011011100011010101001101101001010110000110101000111112111221121212222221222112111212122122211121211122221211211212212211211111111111111111111", "positions_angstrom": [[5.747, 2.725, 7.8], [1.735, 3.892, 5.832], [0.318, 4.396, 7.978], [6.518, 2.743, 9.234], [6.294, 5.914, 7.661], [5.031, 3.426, 11.932], [1.425, 3.856, 10.271], [0.259, 4.372, 6.351], [9.318, 0.576, 5.57], [6.075, 0.726, 19.131], [5.131, 6.697, 5.565], [9.562, 9.02, 10.986], [0.588, 4.999, 9.479], [5.271, 5.062, 12.126], [8.843, 1.992, 6.23], [10.344, 5.91, 5.948], [7.461, 5.685, 8.763], [9.013, 8.357, 6.21], [1.593, 8.544, 7.934], [6.844, 10.251, 10.334], [6.5, 4.325, 5.61], [5.804, 9.165, 9.647], [1.098, 1.814, 11.975], [5.953, 2.95, 6.211], [1.652, 7.979, 9.436], [9.197, 7.638, 11.831], [3.918, 0.04, 8.797], [9.797, 5.365, 10.448], [8.643, 6.205, 11.218], [4.31, 8.988, 9.102], [9.634, 3.344, 5.74], [9.035, 6.769, 6.412], [1.346, 0.962, 8.603], [1.843, 3.23, 11.705], [5.831, 2.748, 13.148], [6.416, 5.857, 6.031], [8.285, 9.457, 10.142], [2.049, 9.017, 6.452], [7.002, 1.202, 9.531], [10.226, 0.905, 8.633], [7.429, 6.485, 10.167], [4.352, 7.884, 7.903], [3.193, 3.701, 6.56], [1.455, 6.373, 9.406], [6.394, 5.664, 13.113], [0.735, 9.336, 5.594], [3.104, 8.396, 10.067], [3.147, 1.042, 15.542], [9.304, 1.963, 7.799], [6.734, 7.842, 14.888], [8.743, 6.346, 7.985], [9.842, 10.011, 7.907], [7.926, 5.41, 12.444], [4.4, 3.028, 5.647], [6.436, 10.367, 11.851], [3.531, 5.275, 7.041], [5.513, 3.098, 10.431], [3.434, 3.069, 11.913], [7.236, 1.981, 5.895], [2.794, 10.474, 6.559], [9.833, 9.723, 6.306], [7.792, 6.409, 5.457], [10.05, 1.276, 11.783], [9.007, 2.174, 12.512], [3.943, 6.858, 6.667], [9.847, 1.126, 10.171], [7.516, 4.09, 9.08], [1.749, 3.137, 15.476], [2.828, 7.73, 5.854], [3.059, 2.506, 7.682], [2.815, 0.906, 7.912], [4.383, 3.864, 17.586], [8.848, 10.385, 15.073], [6.252, 9.375, 14.866], [1.251, 5.964, 15.264], [10.594, 8.412, 17.15], [0.703, 5.857, 23.003], [6.668, 4.836, 14.481], [9.48, 3.358, 17.169], [10.041, 10.271, 16.608], [2.454, 8.521, 21.898], [7.702, 5.858, 23.003], [4.332, 9.209, 17.782], [1.005, 6.642, 18.603], [7.703, 7.11, 21.419], [5.869, 8.798, 19.784], [9.452, 8.521, 21.901], [1.718, 10.314, 17.134], [7.7, 4.386, 21.615], [5.949, 3.27, 21.905], [0.701, 9.636, 21.615], [9.451, 4.71, 23.43], [7.704, 0.605, 23.009], [7.7, 1.859, 21.427], [9.334, 5.964, 19.901], [0.702, 0.604, 23.009], [5.957, 9.958, 23.43], [2.452, 4.708, 23.433], [2.111, 1.887, 17.14], [3.61, 1.441, 18.445], [7.705, 9.639, 21.612], [6.155, 5.978, 19.039], [7.754, 4.714, 19.397], [8.349, 10.763, 17.652], [5.947, 1.902, 23.382], [3.731, 6.67, 18.285], [2.45, 7.15, 23.371], [0.646, 4.863, 19.499], [5.952, 7.153, 23.373], [4.201, 5.857, 23.001], [5.703, 2.373, 18.019], [4.199, 4.384, 21.613], [9.45, 9.956, 23.433], [9.454, 1.9, 23.382], [2.216, 8.157, 17.927], [9.371, 8.865, 19.767], [5.594, 7.6, 17.982], [2.45, 1.898, 23.384], [9.472, 7.318, 18.425], [5.95, 4.712, 23.427], [4.226, 10.269, 19.458], [5.877, 3.592, 19.798], [10.559, 1.667, 16.9], [2.45, 3.267, 21.908], [0.702, 7.109, 21.418], [4.202, 7.11, 21.418], [2.455, 9.955, 23.428], [9.496, 3.51, 19.644], [9.454, 7.151, 23.375], [9.001, 3.795, 15.327], [3.81, 4.743, 14.601], [0.702, 1.857, 21.426], [2.56, 9.042, 19.698], [2.512, 4.172, 19.866], [9.45, 3.269, 21.907], [4.27, 4.942, 19.249], [4.199, 1.858, 21.426], [5.955, 8.521, 21.899], [0.887, 3.804, 17.813], [4.204, 0.605, 23.008], [4.207, 9.637, 21.615], [2.858, 8.27, 15.914], [7.652, 9.825, 19.292], [0.702, 4.384, 21.616], [8.153, 5.611, 15.64], [9.892, 10.108, 12.188], [1.38, 4.342, 12.835], [5.356, 9.53, 13.118], [5.278, 3.402, 14.995], [7.561, 3.274, 17.914], [7.138, 0.331, 15.868], [2.547, 9.84, 15.108], [6.03, 1.927, 16.1], [2.048, 4.61, 14.559], [0.432, 8.688, 10.223], [7.609, 8.252, 17.984], [6.092, 7.251, 13.428], [8.326, 7.508, 14.784], [7.977, 3.245, 13.672], [6.136, 7.0, 16.125], [0.806, 9.735, 14.65], [8.795, 5.506, 17.505], [3.48, 9.622, 13.615], [9.478, 8.988, 13.921]]}, "run_times": ["melt and quench of 2 cells with the learned potential PET-MAD, 64 runs (164 atoms): 1,999 to 5,488 s each on 4 vCPUs (AMD EPYC, Intel Xeon).", "r²SCAN relaxation, 128 runs (164 atoms): 104 to 896 s each on 16 vCPUs (AMD EPYC, Intel Xeon).", "HSE06 single point, 4 runs (164 atoms): 408 to 715 s each on 16 vCPUs (AMD EPYC, Intel Xeon)."]}